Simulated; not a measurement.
{"material": "amorphous SiO₂/largely crystalline HfO₂ with an oxide layer of 75% V and 25% Ca", "family": "dipole layers between amorphous silica and largely crystalline hafnia", "design": {"dopant": "Ca", "codopant": "V", "share": 75}, "added_cations_1e14_per_cm2": {"Ca": 1.81, "V": 5.44}, "method": "Learned potentials made this structure. NEP89 quenched the two films, and PET-MAD relaxed them, and then, with every mass set to 25 u, melted the middle of the stack at 5000 K, held it at 3200 K for 4.5 ps, cooled it to 1400 K in 9 ps and then to 100 K, and relaxed it. r²SCAN at 500 eV (PAW, Γ point, dipole correction) then relaxed it for up to 12 steps, towards 0.12 eV/Å. Atoms tagged 0 stayed where the potentials put them, and those tagged 2 moved as one body. The undoped stacks' and crystalline oxides' values were calculated beforehand in the DFT code, with the same PAW files. A threshold shift is the vacuum step of a blank, which is the same stack with a layer of HfO₂, less this stack's.", "check_against_measurements": "This method missed its check: for six elements, differences between mean shifts were 0.32 V off, where 0.25 was allowed and predicting no change gives 0.44. That supports a large change's direction, and not its size. The other quantities are unchecked. No measured shift was compared for Ca. No measured shift was compared for V.", "limits": "There is no silicon channel, gate metal or fixed charge, and the layer was put at the interface by hand. The potentials have no explicit long-range electrostatics. PET-MAD's energies favour large dipoles more than r²SCAN's do, so it probably exaggerates differences between layers. The slab's free faces can set its gap. The melt's height is fixed by an assumed volume for each oxide, which the added thickness mostly repeats.", "note": "This is one small glass. Its step scatters from glass to glass by 0.6 to 1.2 V, depending on the layer, so only the mean of many is a prediction. A state's shares are as the DFT code divides it among the atoms, and another division would give other shares.", "zero_of_the_shifts": "The blank only adds HfO₂ to HfO₂, which should shift nothing, yet its vacuum step lies 0.26 ± 0.05 V from that of the stack with no layer, for an unknown cause. So the zero of these shifts is unsure by about that much, and those from the blank were mostly more negative than the measured ones.", "threshold_shift_of_all_cells_V": {"mean": -0.392, "standard_error": 0.072, "cells": 125, "mean_from_the_stack_with_no_layer": -0.116}, "r2SCAN": {"vacuum_step_hafnia_less_silica_eV": -1.142, "slab_gap_eV": 1.835, "highest_filled_state_shares": {"Si": 0.0, "O": 0.95, "Hf": 0.05, "V": 0.0, "Ca": 0.0}, "lowest_empty_state_shares": {"Si": 0.01, "O": 0.24, "Hf": 0.01, "V": 0.74, "Ca": 0.0}, "threshold_shift_V": -0.69, "largest_force_left_eV_per_angstrom": 0.105, "dopants": {"Ca": {"effective_coordination_number": 4.75, "oxygen_bond_angstrom": 2.301, "share_of_its_oxygens_on_Si": 0.3, "share_of_its_oxygens_on_Hf": 0.1}, "V": {"effective_coordination_number": 3.89, "oxygen_bond_angstrom": 1.726, "share_of_its_oxygens_on_Si": 0.38, "share_of_its_oxygens_on_Hf": 0.29}}, "Si_O_Si_bridges": 40, "oxygens_on_one_Si": 16, "O_O_bonds": 0}, "structure_from_the_learned_potentials": {"cell_angstrom": [10.5, 10.5, 30.0], "elements": "Si O O O O Si O Si O O O O O O O O Si O O O O Si Si O Si Si Si Si O O O O O O O O O Si O O O Si Si O O O Si O Si Si Si Si O O Si O O O O O O O Si Si O O Si Si O Si O O Hf O O O Hf O O Hf O Hf Hf Hf O O O Hf Hf Hf O O O O O O O O O O O Hf O Hf Hf O O O Hf Hf O Hf O Hf O O O O O Hf Hf O O O O O Hf O O O O Hf Hf O Hf O O O O O O O Hf Hf O O V V O O Ca O O V O O O O O Ca O O O O V O V V O", "tags": "1111100110011010000000000111011101111111110010011001101101101011000000012121111111212112121212121221222211211111112122222122211122122111222212221111111111111111111111111", "positions_angstrom": [[1.454, 9.646, 11.421], [5.011, 3.658, 10.646], [5.518, 7.358, 13.819], [1.284, 8.03, 11.345], [4.216, 0.185, 10.492], [8.188, 0.898, 6.937], [1.486, 5.811, 5.288], [4.081, 0.25, 12.089], [6.061, 5.701, 12.037], [5.612, 6.841, 7.284], [10.018, 4.666, 8.547], [7.663, 3.873, 11.193], [1.149, 5.498, 12.312], [2.063, 1.444, 7.908], [8.807, 9.446, 10.408], [3.98, 1.221, 5.959], [5.26, 0.381, 6.53], [0.76, 6.857, 7.603], [5.217, 0.581, 8.13], [10.128, 4.132, 6.041], [8.543, 2.496, 7.264], [6.962, 6.324, 8.083], [1.515, 7.2, 6.197], [6.756, 0.891, 6.125], [4.861, 9.972, 9.239], [1.894, 6.534, 11.27], [8.624, 2.908, 12.048], [3.907, 7.063, 17.448], [9.312, 0.175, 5.963], [4.164, 1.817, 12.429], [5.626, 4.786, 14.512], [3.481, 6.619, 11.64], [3.102, 7.544, 6.411], [7.981, 9.655, 17.859], [5.246, 10.016, 12.925], [2.65, 10.066, 12.418], [6.246, 9.353, 9.83], [1.164, 3.861, 12.313], [0.109, 10.425, 11.894], [1.745, 10.256, 9.942], [6.517, 5.484, 9.404], [4.916, 4.589, 15.902], [1.259, 4.335, 6.001], [4.125, 8.691, 8.546], [1.626, 5.854, 9.824], [7.865, 5.227, 7.218], [2.407, 1.551, 6.278], [0.171, 10.391, 17.586], [9.55, 9.236, 17.696], [0.943, 5.465, 8.424], [9.067, 4.085, 7.296], [7.72, 9.17, 9.232], [4.748, 6.099, 16.492], [0.387, 9.993, 7.827], [9.468, 0.371, 10.839], [8.962, 1.601, 18.756], [1.448, 0.438, 5.582], [8.428, 1.384, 11.538], [3.83, 4.32, 12.882], [7.754, 7.709, 8.516], [10.179, 3.359, 11.911], [8.077, 10.421, 8.282], [6.288, 4.707, 10.81], [3.863, 3.224, 11.713], [0.643, 8.482, 5.644], [5.111, 9.277, 6.206], [0.287, 9.986, 6.204], [4.492, 8.036, 7.089], [2.027, 2.975, 5.544], [0.948, 0.635, 8.828], [1.867, 4.512, 7.504], [2.273, 3.254, 11.256], [8.418, 9.738, 23.174], [6.698, 1.06, 20.023], [4.537, 9.731, 24.66], [3.684, 2.811, 21.186], [8.732, 0.9, 20.552], [8.466, 5.318, 16.157], [3.439, 3.766, 15.928], [1.889, 6.042, 19.222], [2.096, 8.059, 19.89], [4.192, 7.954, 20.534], [0.583, 0.976, 24.271], [0.89, 1.372, 18.819], [7.303, 0.989, 22.89], [8.496, 6.182, 21.053], [8.37, 8.002, 13.887], [5.835, 0.984, 24.284], [7.4, 7.594, 20.17], [3.175, 6.222, 23.18], [5.342, 1.082, 17.784], [1.728, 9.724, 24.698], [10.264, 2.542, 15.572], [4.538, 6.225, 24.661], [3.18, 6.084, 21.105], [1.73, 6.221, 24.698], [5.807, 8.833, 19.592], [6.983, 6.237, 24.712], [1.733, 2.722, 24.697], [0.266, 0.001, 20.297], [4.588, 4.481, 22.696], [0.586, 7.974, 24.275], [4.584, 0.979, 22.699], [0.585, 4.474, 24.274], [3.763, 2.788, 17.856], [9.823, 8.227, 18.979], [4.54, 2.733, 24.653], [8.254, 2.973, 13.653], [7.035, 2.388, 18.329], [0.271, 8.412, 20.673], [3.063, 4.313, 18.994], [4.585, 1.158, 20.51], [6.192, 9.463, 15.625], [9.725, 4.472, 20.458], [9.83, 0.988, 22.687], [7.648, 6.812, 18.336], [9.835, 7.982, 22.691], [4.588, 7.973, 22.702], [9.788, 9.737, 24.645], [5.834, 4.484, 24.286], [8.421, 6.237, 23.179], [9.705, 8.346, 16.306], [7.306, 7.985, 22.894], [6.983, 2.735, 24.706], [6.98, 9.735, 24.703], [8.413, 9.378, 21.031], [4.578, 4.68, 20.533], [5.368, 3.119, 19.437], [2.057, 0.974, 22.883], [9.789, 6.232, 24.652], [8.56, 2.842, 21.138], [8.419, 2.738, 23.175], [3.174, 9.725, 23.181], [3.0, 1.3, 19.115], [5.978, 9.706, 17.624], [3.698, 9.864, 21.057], [9.832, 4.486, 22.69], [2.061, 7.972, 22.89], [7.305, 4.491, 22.895], [2.057, 4.473, 22.884], [0.491, 3.072, 19.84], [9.791, 2.734, 24.647], [5.836, 7.981, 24.288], [3.173, 2.725, 23.176], [1.527, 3.277, 13.814], [3.595, 8.94, 14.839], [8.784, 1.969, 15.074], [8.665, 5.508, 17.771], [8.894, 0.294, 14.629], [3.183, 6.333, 14.224], [7.425, 5.895, 13.944], [10.187, 1.26, 9.628], [4.117, 6.547, 18.972], [9.382, 9.032, 14.654], [0.524, 6.174, 20.686], [2.286, 6.854, 17.322], [5.592, 3.634, 17.039], [1.782, 2.433, 17.143], [7.703, 2.096, 16.34], [1.661, 7.606, 15.304], [0.989, 4.928, 15.826], [8.091, 4.169, 18.781], [10.304, 5.471, 18.404], [5.82, 6.429, 20.771], [1.525, 3.467, 15.577], [4.334, 8.594, 17.406], [4.332, 5.984, 13.122], [5.141, 8.954, 14.347], [0.36, 8.836, 13.99]]}, "structure_after_r2SCAN": {"cell_angstrom": [10.5, 10.5, 30.0], "elements": "Si O O O O Si O Si O O O O O O O O Si O O O O Si Si O Si Si Si Si O O O O O O O O O Si O O O Si Si O O O Si O Si Si Si Si O O Si O O O O O O O Si Si O O Si Si O Si O O Hf O O O Hf O O Hf O Hf Hf Hf O O O Hf Hf Hf O O O O O O O O O O O Hf O Hf Hf O O O Hf Hf O Hf O Hf O O O O O Hf Hf O O O O O Hf O O O O Hf Hf O Hf O O O O O O O Hf Hf O O V V O O Ca O O V O O O O O Ca O O O O V O V V O", "tags": "1111100110011010000000000111011101111111110010011001101101101011000000012121111111212112121212121221222211211111112122222122211122122111222212221111111111111111111111111", "positions_angstrom": [[1.44, 9.703, 11.424], [4.909, 3.822, 10.675], [5.388, 7.588, 13.787], [1.277, 8.091, 11.372], [4.234, 0.183, 10.504], [8.188, 0.898, 6.937], [1.486, 5.811, 5.288], [4.036, 0.355, 12.084], [6.068, 5.778, 12.099], [5.612, 6.841, 7.284], [10.018, 4.666, 8.547], [7.581, 3.881, 11.136], [1.053, 5.646, 12.331], [2.063, 1.444, 7.908], [8.785, 9.494, 10.43], [3.98, 1.221, 5.959], [5.26, 0.381, 6.53], [0.76, 6.857, 7.603], [5.217, 0.581, 8.13], [10.128, 4.132, 6.041], [8.543, 2.496, 7.264], [6.962, 6.324, 8.083], [1.515, 7.2, 6.197], [6.756, 0.891, 6.125], [4.861, 9.972, 9.239], [1.865, 6.589, 11.259], [8.539, 2.998, 12.078], [3.571, 7.673, 17.541], [9.312, 0.175, 5.963], [4.064, 1.925, 12.37], [5.444, 5.226, 14.693], [3.46, 6.612, 11.596], [3.102, 7.544, 6.411], [7.634, 10.275, 18.02], [5.175, 10.225, 13.032], [2.625, 10.137, 12.421], [6.245, 9.348, 9.825], [1.065, 4.015, 12.403], [0.098, 10.472, 11.901], [1.754, 10.278, 9.941], [6.495, 5.544, 9.427], [4.638, 5.158, 16.048], [1.259, 4.335, 6.001], [4.125, 8.691, 8.546], [1.594, 5.883, 9.828], [7.865, 5.227, 7.218], [2.407, 1.551, 6.278], [-0.184, 10.978, 17.751], [9.197, 9.828, 17.873], [0.943, 5.465, 8.424], [9.067, 4.085, 7.296], [7.722, 9.173, 9.236], [4.387, 6.696, 16.552], [0.387, 9.993, 7.827], [9.452, 0.424, 10.855], [8.679, 2.224, 18.904], [1.448, 0.438, 5.582], [8.446, 1.45, 11.591], [3.876, 4.397, 13.005], [7.754, 7.709, 8.516], [10.091, 3.481, 12.016], [8.077, 10.421, 8.282], [6.24, 4.795, 10.843], [3.791, 3.38, 11.77], [0.643, 8.482, 5.644], [5.111, 9.277, 6.206], [0.287, 9.986, 6.204], [4.492, 8.036, 7.089], [2.027, 2.975, 5.544], [0.948, 0.635, 8.828], [1.867, 4.512, 7.504], [2.191, 3.432, 11.364], [8.1, 10.379, 23.306], [6.389, 1.682, 20.13], [4.219, 10.372, 24.792], [3.357, 3.448, 21.317], [8.403, 1.525, 20.696], [8.206, 5.862, 16.272], [3.184, 4.294, 16.054], [1.58, 6.641, 19.344], [1.78, 8.664, 19.994], [3.883, 8.574, 20.641], [0.265, 1.618, 24.403], [0.554, 1.966, 18.978], [6.984, 1.63, 23.023], [8.182, 6.827, 21.17], [8.103, 8.398, 14.086], [5.516, 1.625, 24.417], [7.112, 8.23, 20.254], [2.857, 6.863, 23.312], [5.058, 1.68, 17.83], [1.41, 10.365, 24.831], [10.03, 3.015, 15.623], [4.219, 6.867, 24.794], [2.878, 6.699, 21.219], [1.411, 6.862, 24.831], [5.487, 9.441, 19.676], [6.664, 6.879, 24.845], [1.414, 3.364, 24.83], [-0.03, 0.613, 20.446], [4.269, 5.122, 22.829], [0.267, 8.616, 24.408], [4.265, 1.62, 22.831], [0.266, 5.115, 24.407], [3.479, 3.377, 18.002], [9.434, 8.843, 19.185], [4.222, 3.374, 24.786], [8.068, 3.157, 13.652], [6.742, 2.975, 18.438], [-0.023, 8.998, 20.832], [2.772, 4.922, 19.114], [4.263, 1.793, 20.665], [5.931, 9.742, 15.771], [9.397, 5.092, 20.589], [9.512, 1.63, 22.819], [7.317, 7.401, 18.425], [9.516, 8.624, 22.824], [4.269, 8.615, 22.834], [9.469, 10.379, 24.777], [5.516, 5.125, 24.419], [8.102, 6.878, 23.312], [9.312, 8.854, 16.543], [6.987, 8.627, 23.026], [6.665, 3.376, 24.839], [6.662, 10.376, 24.836], [8.068, 10.022, 21.177], [4.273, 5.295, 20.661], [5.048, 3.691, 19.582], [1.738, 1.615, 23.015], [9.47, 6.873, 24.785], [8.231, 3.481, 21.267], [8.1, 3.379, 23.308], [2.855, 10.366, 23.314], [2.695, 1.915, 19.259], [5.643, 10.28, 17.716], [3.394, 10.484, 21.191], [9.514, 5.127, 22.823], [1.742, 8.614, 23.022], [6.987, 5.132, 23.028], [1.738, 5.115, 23.017], [0.177, 3.711, 19.949], [9.472, 3.375, 24.779], [5.518, 8.622, 24.421], [2.855, 3.367, 23.309], [1.432, 3.543, 13.939], [3.44, 9.07, 14.864], [8.555, 2.361, 15.195], [8.361, 6.111, 17.886], [8.709, 0.673, 14.845], [3.067, 6.502, 14.153], [7.295, 6.242, 14.049], [10.188, 1.276, 9.628], [3.798, 7.173, 19.064], [9.144, 9.398, 14.856], [0.221, 6.797, 20.819], [1.959, 7.417, 17.408], [5.324, 4.276, 17.228], [1.486, 2.99, 17.262], [7.457, 2.62, 16.434], [1.495, 7.7, 15.228], [0.74, 5.395, 15.788], [7.794, 4.767, 18.895], [9.992, 6.1, 18.532], [5.512, 7.066, 20.872], [1.288, 3.904, 15.67], [3.967, 9.214, 17.512], [4.288, 6.115, 13.15], [5.0, 9.151, 14.432], [0.125, 9.108, 14.224]]}, "run_times": ["melt and quench of 2 cells with the learned potential PET-MAD, 64 runs (169 atoms): 3,159 to 12,857 s each on 4 vCPUs (AMD EPYC, Intel Xeon).", "r²SCAN relaxation, 128 runs (169 atoms): 112 to 1,063 s each on 16 vCPUs (AMD EPYC, Intel Xeon).", "HSE06 single point, 4 runs (169 atoms): 953 to 1,256 s each on 16 vCPUs (AMD EPYC, Intel Xeon)."]}